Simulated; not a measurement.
{"formula": "Ni2GeS3", "space_group": "Cc", "property": "plasma frequency and Fermi velocity", "method": {"name": "r²SCAN", "program": "The DFT code and BoltzTraP2 26.3.1", "known_error": "In our tests on 28 metals, its plasma frequencies missed the measured ones by 13% in the median and were mostly too high, most of all in the magnets Fe and FeSn, at 1.7 and 2.6 times the measured."}, "notes": ["BoltzTraP2 interpolated the bands from 3263 irreducible k-points. The sums over the Fermi surface are at 300 K, without spin–orbit coupling. The plasma frequency is Drude's, unscreened. All electrons are taken to have one mean free path λ, which isn't calculated. Correlations that make electrons heavier are left out.", "These are the figures of the magnetic order that is given, and can change much with that order.", "The remaining notes are on the crystal's structure and ground state.", "Without a U, r²SCAN can turn an insulating sulfide or selenide with moments into a metal, as r²SCAN did GaV₄S₈ in our tests, though most such metals had no gap in HSE06 either."], "caution": "The crystal's structure or ground state is in some doubt; see the notes after the results.", "structure": {"cell": {"a": 6.33, "b": 10.995, "c": 6.239, "beta": 109.24}, "sites": [["Ni", "4a", 0, 0.0851, 0], ["Ni", "4a", 0.0047, 0.2492, 0.5063], ["Ge", "4a", 0.018, 0.4103, 0.0218], ["S", "4a", 0.3689, 0.0894, 0.1226], ["S", "4a", 0.372, 0.2587, 0.6351], ["S", "4a", 0.3992, 0.4187, 0.1313]], "relaxed_in": "r²SCAN", "starting_structure": "a calculated one from the Alexandria database"}, "values": {"plasma_frequency_eV": 1.89, "rms_fermi_velocity_1e5_m_per_s": 1.9, "resistivity_times_mean_free_path_1e-16_ohm_m2": 28.6, "lowest_plasma_frequency_eV": 1.56, "highest_plasma_frequency_eV": 2.17, "resistivity_times_mean_free_path_along_best_axis_1e-16_ohm_m2": 22.4, "resistivity_times_mean_free_path_along_worst_axis_1e-16_ohm_m2": 39.3}, "ground_state": {"method": "r²SCAN", "program": "dft", "energy_above_hull_meV_per_atom": 106, "magnetic_order": "antiferromagnetic", "kind_of_order_is_decided_in_this_method": false}, "notes_on_the_results": {"notes": ["The plasma frequency is 2.17 eV at 3° from c, 1.90 at 3° from the normal to the bc plane and 1.56 along b, with a root mean square of 1.89. On their own k-mesh, these sums have 0.65 states per eV and atom at the Fermi level.", "The resistivity times λ is 22.4 × 10⁻¹⁶ Ω m² at 13° from c, 28.7 at 13° from the normal to the bc plane and 39.3 along b, with a harmonic mean of 28.6.", "The remaining notes are on the crystal's structure and ground state.", "The magnetic order is undecided, since the lowest states are too close to rank with confidence. DFT often gives a metal weak moments that the real one lacks, so this one's may not be real."]}, "run_times": {"this_property": ["r²SCAN single point with band energies, 18 runs (24 atoms, 256 k-points, spin-polarised): from 1.9 min (bands at 64 k-points) to 5.5 min (bands at 424 k-points) on 16 vCPUs, summing to 78 min.", "BoltzTraP2, band interpolation and Boltzmann transport, 4 runs (24 atoms, 20 bands): from 5 s (164 irreducible k-points) to 8 s (1,120 irreducible k-points) on 4 vCPUs, summing to 24 s.", "BoltzTraP2, band interpolation and Boltzmann transport (24 atoms, 20 bands, 3,263 irreducible k-points): 32 s on 32 vCPUs (AMD EPYC).", "Together these used 21 vCPU-hours."]}}